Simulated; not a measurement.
{"formula": "Cs2SnAs2S6", "space_group": "P-3m1", "property": "spin–orbit splittings at the band edges", "method": {"name": "r²SCAN with spin–orbit coupling", "program": "dft", "known_error": "In our tests on 11 semiconductors with no atom heavier than tellurium, r²SCAN's split-off energies were typically 5% under the measured ones (in Carrier and Wei, arXiv:cond-mat/0403409), while its gaps are usually too narrow, and its spin splittings have had only one test against measurement (Sakano et al., arXiv:1205.3005)."}, "notes": ["The bands, and so the gap, were made self-consistent with spin–orbit coupling, with no atom moved.", "The crystal has an inversion, which with time reversal keeps every level twofold, so no band's spins are split."], "caution": "The crystal's structure or ground state is in some doubt; see the notes after the results.", "structure": {"cell": {"a": 6.781, "c": 7.789}, "sites": [["Cs", "2d", "1/3", "2/3", 0.3915], ["Sn", "1a", 0, 0, 0], ["As", "2d", "1/3", "2/3", 0.9299], ["S", "6i", 0.1676, 0.8324, 0.7856]], "relaxed_in": "r²SCAN+rVV10", "starting_structure": "a calculated one, made by putting other elements into a structure from the Materials Project or the Crystallography Open Database and relaxing it with the learned potential PET-OMat"}, "values": {"r²SCAN_gap_without_the_coupling_eV": 0.63, "r²SCAN_gap_with_the_coupling_eV": 0.63, "valence_top_at": "Γ", "conduction_bottom_at": "Γ", "valence_spin_splitting_meV": 0, "valence_spin_splitting_coefficient_α_eV_Å": 0, "conduction_spin_splitting_meV": 0, "conduction_spin_splitting_coefficient_α_eV_Å": 0}, "ground_state": {"method": "r²SCAN+rVV10", "program": "dft", "energy_above_hull_meV_per_atom": 0, "magnetic_order": "none"}, "notes_on_the_results": {"notes": ["Without the coupling, neither edge is a threefold level that lies clear of the other bands, so no split-off energy is given.", "The remaining notes are on the crystal's structure and ground state.", "The crystal's relaxation began in space group P-3 with 11 atoms in the primitive cell, and ended within 0.03 Å of the higher symmetry of space group P-3m1.", "At its size, the gap in r²SCAN+rVV10 is typically 20 to 40% too narrow, by our tests, and can be under half the real one."]}, "run_times": {"this_property": ["r²SCAN single point, 2 runs (11 atoms): 7 s (36 k-points) and 16 s (150 k-points) on 4 vCPUs (Intel Xeon).", "r²SCAN single point with band energies (11 atoms, 81 k-points, bands at 94 k-points): 12 s on 16 vCPUs (Intel Xeon).", "r²SCAN single point with band energies (11 atoms, 81 k-points, bands at 4 k-points): 14 s on 4 vCPUs (Intel Xeon).", "r²SCAN+SOC single point with band energies (11 atoms, 4×4×4 k-mesh, with a search for the band edges over many further k-points): 10 s on 16 vCPUs (Intel Xeon).", "Together these used 8.3 vCPU-minutes."]}}